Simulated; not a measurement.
{"formula": "NiB", "space_group": "Cmcm", "property": "relaxed structure and ground state", "method": {"name": "revPBE", "program": "dft", "in_general": "The crystal is relaxed with density functional theory in a plane-wave PAW code, using revPBE, a GGA functional, with spin. DFT starts from a learned potential's guess (PET-MAD or PET-OMat) where that lies near the starting structure, and from the starting structure too where the guess goes far. A few collinear magnetic orders are tried wherever a moment survives, and the relaxation keeps the starting symmetry unless such an order lowers it. All this is at 0 K, for perfectly ordered crystals, without zero-point energy, spin–orbit coupling, a Hubbard U or long-range dispersion forces."}, "structure": {"cell": {"a": 2.966, "b": 7.399, "c": 2.996}, "sites": [["Ni", "4c", 0, 0.1468, 0.25], ["B", "4c", 0, 0.4334, 0.25]], "relaxed_in": "revPBE", "starting_structure": "a measured one from the Crystallography Open Database", "before_relaxation": {"space_group": "Cmcm", "cell": {"a": 2.925, "b": 7.396, "c": 2.966}, "sites": [["Ni", "4c", 0, 0.146, 0.25], ["B", "4c", 0, 0.44, 0.25]]}}, "values": {"volume_Å3_per_atom": 8.22, "density_g_per_cm3": 7.02, "formation_energy_eV_per_atom": -0.231, "band_gap_eV": 0.0, "magnetic_order": "none"}, "measured": ["Measured at an unlisted temperature: a = 2.925 Å, b = 7.396 Å and c = 2.966 Å (Wyckoff, Crystal Structures, volume 1, 1963; COD 9008947). The relaxed volume is 2.5% larger. In the measured cell, the relaxed fractional coordinates put every atom within 0.05 Å of its measured place."], "notes_on_the_results": {"notes": ["Relaxed NiB: space group Cmcm, 4 atoms in the primitive cell, 8.22 Å³ per atom, 7.02 g/cm³", "Neighbours: Ni has 7 B (1 at 2.12, 2 at 2.17 and 4 at 2.19 Å) and 6 Ni (4 at 2.60 and 2 at 2.64 Å). B has 2 B at 1.79 Å (113° apart) and 7 Ni (1 at 2.12, 2 at 2.17 and 4 at 2.19 Å).", "Formation energy: −0.231 eV per atom, from ferromagnetic fcc Ni (space group Fm-3m) and α-rhombohedral B (space group R-3m).", "Magnetism: no moments. No lower state came from starting with parallel spins.", "Band gap (revPBE): none, so it is a metal. Its electrons could fill whole bands, but these overlap the next by at least 1.87 eV. The density of states at the Fermi level, averaged over about 0.1 eV, is 0.29 per eV per atom."]}, "run_times": {"this_calculation": ["revPBE single point, 4 runs (4 atoms): from 7 s (270 k-points, spin-polarised) to 11 s (900 k-points, spin-polarised, light settings) on 4 vCPUs (AMD EPYC), summing to 34 s.", "revPBE relaxation (4 atoms, 1,200 k-points, 7 steps): 20 s on 4 vCPUs (AMD EPYC).", "revPBE relaxation (4 atoms, 6,318 k-points, 8 steps): 13 s on 16 vCPUs (AMD EPYC).", "revPBE single point with band energies (4 atoms, 1,280 k-points, bands at 1,002 k-points): 10 s on 4 vCPUs (AMD EPYC).", "Together these used 7.7 vCPU-minutes."]}}